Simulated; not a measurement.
{"formula": "CsMgH3", "space_group": "R-3m", "property": "point defect", "of": {"defect": "H vacancy", "site": ["H", "18h", 0.1362, 0.8638, 0.5591]}, "method": {"name": "DD-RSH-CAM supercell at one k-point, with the atoms held where r²SCAN left them after a search in PBEsol, and corrected for its size", "program": "VASP 6.6.1, with our DFT code for the band gap and the permittivities, and pydefect 0.10.1 for the correction", "known_error": "Seven anion vacancies' levels were 0.2 eV from measured ones on average."}, "notes": ["Charges from +1 to −1 were calculated, in a supercell of 60 atoms whose images lie 10.3 Å apart. There, at one mean-value k-point, away from Γ, VASP relaxed seven defect structures with PBEsol, and then, with r²SCAN, the best at each charge that the defect held. A relaxation stops, often at its first step in the second functional, once it is predicted to gain under 4 meV more in the first or 8 meV in the second, and that gain is counted. One that runs out of steps may have up to 50 meV left. The size correction (after Kumagai and Oba) uses a static permittivity of 7.9. Of two sites it is on the one that is lowest at a charge of +1, by 0.31 eV in PBEsol. Its other charges were started only there, and on another site its levels may differ.", "The remaining notes are on the crystal's structure and ground state.", "The measured crystal that matches it was made under high pressure, and may be only metastable at normal pressure.", "The gap in r²SCAN is typically 20 to 30% too narrow, by our tests."], "caution": "Some of these results are doubtful; see the notes after them.", "values": {"host_band_gap_eV": 5.01, "stable_charges": [1, 0, -1], "further_charges_may_be_stable": true, "transition_levels": [{"charges": "+1/0", "above_valence_band_eV": 3.66, "below_conduction_band_eV": 1.35}, {"charges": "0/-1", "above_valence_band_eV": 4.85, "below_conduction_band_eV": 0.16}]}, "structure": {"cell": {"a": 6.232, "c": 22.249}, "sites": [["Cs", "3a", 0, 0, 0], ["Cs", "6c", 0, 0, 0.2132], ["Mg", "3b", 0, 0, 0.5], ["Mg", "6c", 0, 0, 0.3791], ["H", "9e", 0.5, 0, 0], ["H", "18h", 0.1362, 0.8638, 0.5591]], "relaxed_in": "r²SCAN", "starting_structure": "a measured one, of the deuterated compound, from the Crystallography Open Database"}, "ground_state": {"method": "r²SCAN", "program": "our DFT code", "energy_above_hull_meV_per_atom": 0, "magnetic_order": "none"}, "notes_on_the_results": {"notes": ["VASP then ran DD-RSH-CAM on three of the defect's structures and on the perfect cell, with the atoms held. Those are the states that were stable in r²SCAN or might become so, and the hybrid hasn't tested any other charge. The valence-band top is the perfect cell's highest level, moved by r²SCAN's step from its k-point to the true top, and the gap of 5.0 eV is DD-RSH-CAM's by our DFT code. DD-RSH-CAM's share of exact exchange falls from 100% at short range to 30% at long range, which is the inverse of the crystal's electronic permittivity, and is half way between at 0.4 Å.", "As the Fermi level rises through the gap, the defect's charge seems to go from +1 to 0, then −1. (+1/0) lies 3.66 eV above the valence-band top and 1.35 eV below the conduction-band bottom. (0/−1) lies 4.85 eV above the valence-band top and 0.16 eV below the conduction-band bottom.", "Counting from the valence-band top, the study from r²SCAN's energies, in HSE06's gap of 3.7 eV, has (+1/0) at 2.87 eV. That puts (+1/0) 0.80 eV below HSE06's conduction-band bottom.", "At a charge of +1, its 2 nearest Mg (at first 1.97 to 2.01 Å away) move about 0.2 Å outwards. At a charge of 0, with one unpaired electron and 40% of the atoms' spin on two Mg, its 2 nearest Mg (at first 1.97 to 2.01 Å away) move about 0.05 Å outwards. At a charge of −1, its 2 nearest Mg (at first 1.97 to 2.01 Å away) move about 0.1 Å inwards.", "The study in r²SCAN has these doubts, which the hybrid hasn't tested. A separate search, for the crystal's doping limits, found this defect lower, with a formation energy at the valence-band top of 4.34 eV at a charge of −1, though perhaps on another site. So a stable charge or a level may be missing or wrong here.", "Another form of this crystal is 3 meV per atom lower, so this one may be unstable to a distortion that this supercell can't hold."]}, "run_times": {"this_property": ["Our DFT code, r²SCAN DFPT permittivity and Born charges with their ground state (15 atoms, 49 k-points, further k-points of its own for the field's response): 11 s on 16 vCPUs (AMD EPYC).", "Our DFT code, RPA@r²SCAN dielectric matrix at one q-point with its ground state (15 atoms, 4 k-points, 1,041 empty bands, 150 eV screening cutoff): 10 s on 16 vCPUs (AMD EPYC).", "Our DFT code, DD-RSH-CAM single point (15 atoms, 25 k-points): 12 s on 16 vCPUs (AMD EPYC).", "Our DFT code, DD-RSH-CAM's screened stand-in single point with band energies (15 atoms, 25 k-points, bands at 2 k-points): 40 s on 16 vCPUs (Intel Xeon).", "Our DFT code, r²SCAN single point (15 atoms, 49 k-points): 6 s on 4 vCPUs (Intel Xeon).", "Our DFT code, HSE06 single point with band energies (15 atoms, 25 k-points, bands at 2 k-points): 21 s on 16 vCPUs (AMD EPYC).", "Our DFT code, r²SCAN single point with band energies (15 atoms, 108 k-points, bands at 4 k-points): 10 s on 4 vCPUs (Intel Xeon).", "Our DFT code, r²SCAN DFPT Γ-point phonons, permittivity and Born charges with their ground state (15 atoms, 49 k-points, further k-points of its own for the field's response): 17 s on 16 vCPUs (AMD EPYC).", "pydefect, finite-size charge corrections, 8 runs: 2 to 4 s each on 4 vCPUs, summing to 25 s.", "Its runs, timed or not, include those on the perfect crystal, and the semilocal search for the defect's structures."]}}